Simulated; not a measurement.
{"series": "Core levels of the products of the adsorption of CO on Si₀.₅Ge₀.₅(100)", "what_changes": "how the surface is ended", "about": "These values are gathered from the members' own records, and the series may have further members that aren't given here. A pair of members is compared in the methods that have both. The methods disagree on it if two put it in opposite orders, each by more than any stated margin, and it's otherwise too close to tell if one is within that margin. Signs are counted likewise. A percentage is null where the mean size is within the margin. Agreement between methods doesn't show that they're right.", "quantities": [{"quantity": "C 1s binding energy from the clean face's vacuum level, in eV", "methods_and_checks": ["Plane-wave PAW DFT in VASP 6.6.1, as the difference of total energies with and without a core hole, corrected on a surface for the hole's periodic images. Each functional takes the same structure, which r²SCAN+rVV10 in our DFT code relaxed, mostly from a learned potential's proposal. Each element's binding energies are tied to one measured line, so the functionals' agreement on their size shows little, and it's their changes between members that test them. The runs have a frozen core, and on our test molecules r²SCAN's 2p shifts of Al, Si, P and S were on average 6 to 7% larger than all-electron PySCF's, by up to 0.6 eV, and some metals' were off by as large a share or more. A small shift whose initial- and final-state parts nearly cancel can be off by a larger one. A member with unlike atoms of an element gives the sort that its note names. Unless the quantity names an element, that atom can be of another element from one member to the next, as the one that binds comes first. Outside metals each face has its own zero, its vacuum level, so a change of binding energy between faces includes that of their potentials, and spectra wouldn't show it as it stands. Members can differ in their site and coverage, and their own records have the known errors."], "members": [{"member": "Si₀.₅Ge₀.₅(100)-(2×1), with one H on each dimer atom", "note": "1s of C in CO, bonded to O, and to Si and Ge of the surface; its own record has a doubt. Its energy was slow to settle, probably as electrons drifted into a level that the hole pulls down, so every functional's value may include some or all of that transfer.", "r²SCAN": 290.21, "HSE06": 290.42, "PBEsol": 290.28}, {"member": "Si₀.₅Ge₀.₅(100), with OH on each dimer's Si and H on its Ge, on alternate sides of the row", "note": "1s of C in CO, bonded to O, and to Si and Ge of the surface; its own record has a doubt. Its energy was slow to settle, probably as electrons drifted into a level that the hole pulls down, so every functional's value may include some or all of that transfer.", "r²SCAN": 289.81, "HSE06": 290.1, "PBEsol": 289.86}], "agreement": {"margin": 0.1, "all methods": {"on_each_member's_sign": {"agree": 2, "disagree": 0}, "on_each_pair's_order": {"agree": 1, "disagree": 0}}, "HSE06 against r²SCAN": {"on_each_member's_sign": {"agree": 2, "disagree": 0}, "on_each_pair's_order": {"agree": 1, "disagree": 0}, "mean_difference": 0.25, "mean_absolute_difference_as_percent_of_the_mean_size": 0.1, "mean_absolute_difference_in_changes_between_members_as_percent_of_their_mean_size": 20.0}, "PBEsol against r²SCAN": {"on_each_member's_sign": {"agree": 2, "disagree": 0}, "on_each_pair's_order": {"agree": 1, "disagree": 0}, "mean_difference": 0.06, "mean_absolute_difference_as_percent_of_the_mean_size": 0.0, "mean_absolute_difference_in_changes_between_members_as_percent_of_their_mean_size": 5.0}}}, {"quantity": "shift from free CO's C bonded to O, in eV", "methods_and_checks": ["Plane-wave PAW DFT in VASP 6.6.1, as the difference of total energies with and without a core hole, corrected on a surface for the hole's periodic images. Each functional takes the same structure, which r²SCAN+rVV10 in our DFT code relaxed, mostly from a learned potential's proposal. Each element's binding energies are tied to one measured line, so the functionals' agreement on their size shows little, and it's their changes between members that test them. The runs have a frozen core, and on our test molecules r²SCAN's 2p shifts of Al, Si, P and S were on average 6 to 7% larger than all-electron PySCF's, by up to 0.6 eV, and some metals' were off by as large a share or more. A small shift whose initial- and final-state parts nearly cancel can be off by a larger one. A member with unlike atoms of an element gives the sort that its note names. Unless the quantity names an element, that atom can be of another element from one member to the next, as the one that binds comes first. Outside metals each face has its own zero, its vacuum level, so a change of binding energy between faces includes that of their potentials, and spectra wouldn't show it as it stands. Members can differ in their site and coverage, and their own records have the known errors."], "members": [{"member": "Si₀.₅Ge₀.₅(100)-(2×1), with one H on each dimer atom", "note": "1s of C in CO, bonded to O, and to Si and Ge of the surface; counted from free CO's C bonded to O; its own record has a doubt. Its energy was slow to settle, probably as electrons drifted into a level that the hole pulls down, so every functional's value may include some or all of that transfer.", "r²SCAN": -6.13, "HSE06": -6.1, "PBEsol": -6.11}, {"member": "Si₀.₅Ge₀.₅(100), with OH on each dimer's Si and H on its Ge, on alternate sides of the row", "note": "1s of C in CO, bonded to O, and to Si and Ge of the surface; counted from free CO's C bonded to O; its own record has a doubt. Its energy was slow to settle, probably as electrons drifted into a level that the hole pulls down, so every functional's value may include some or all of that transfer.", "r²SCAN": -6.53, "HSE06": -6.41, "PBEsol": -6.53}], "agreement": {"margin": 0.1, "all methods": {"on_each_member's_sign": {"agree": 2, "disagree": 0}, "on_each_pair's_order": {"agree": 1, "disagree": 0}}, "HSE06 against r²SCAN": {"on_each_member's_sign": {"agree": 2, "disagree": 0}, "on_each_pair's_order": {"agree": 1, "disagree": 0}, "mean_difference": 0.075, "mean_absolute_difference_as_percent_of_the_mean_size": 1.2, "mean_absolute_difference_in_changes_between_members_as_percent_of_their_mean_size": 22.5}, "PBEsol against r²SCAN": {"on_each_member's_sign": {"agree": 2, "disagree": 0}, "on_each_pair's_order": {"agree": 1, "disagree": 0}, "mean_difference": 0.01, "mean_absolute_difference_as_percent_of_the_mean_size": 0.2, "mean_absolute_difference_in_changes_between_members_as_percent_of_their_mean_size": 5.0}}}, {"quantity": "O 1s binding energy from the clean face's vacuum level, in eV", "methods_and_checks": ["Plane-wave PAW DFT in VASP 6.6.1, as the difference of total energies with and without a core hole, corrected on a surface for the hole's periodic images. Each functional takes the same structure, which r²SCAN+rVV10 in our DFT code relaxed, mostly from a learned potential's proposal. Each element's binding energies are tied to one measured line, so the functionals' agreement on their size shows little, and it's their changes between members that test them. The runs have a frozen core, and on our test molecules r²SCAN's 2p shifts of Al, Si, P and S were on average 6 to 7% larger than all-electron PySCF's, by up to 0.6 eV, and some metals' were off by as large a share or more. A small shift whose initial- and final-state parts nearly cancel can be off by a larger one. A member with unlike atoms of an element gives the sort that its note names. Unless the quantity names an element, that atom can be of another element from one member to the next, as the one that binds comes first. Outside metals each face has its own zero, its vacuum level, so a change of binding energy between faces includes that of their potentials, and spectra wouldn't show it as it stands. Members can differ in their site and coverage, and their own records have the known errors."], "members": [{"member": "Si₀.₅Ge₀.₅(100)-(2×1), with one H on each dimer atom", "note": "1s of O in CO, bonded to C; its own record has a doubt. Its energy was slow to settle, probably as electrons drifted into a level that the hole pulls down, so every functional's value may include some or all of that transfer.", "r²SCAN": 535.61, "HSE06": 535.61, "PBEsol": 535.65}, {"member": "Si₀.₅Ge₀.₅(100), with OH on each dimer's Si and H on its Ge, on alternate sides of the row", "note": "1s of O in CO, bonded to C; its own record has a doubt. Its energy was slow to settle, probably as electrons drifted into a level that the hole pulls down, so every functional's value may include some or all of that transfer.", "r²SCAN": 535.39, "HSE06": 535.44, "PBEsol": 535.41}], "agreement": {"margin": 0.1, "all methods": {"on_each_member's_sign": {"agree": 2, "disagree": 0}, "on_each_pair's_order": {"agree": 1, "disagree": 0}}, "HSE06 against r²SCAN": {"on_each_member's_sign": {"agree": 2, "disagree": 0}, "on_each_pair's_order": {"agree": 1, "disagree": 0}, "mean_difference": 0.025, "mean_absolute_difference_as_percent_of_the_mean_size": 0.0, "mean_absolute_difference_in_changes_between_members_as_percent_of_their_mean_size": 22.7}, "PBEsol against r²SCAN": {"on_each_member's_sign": {"agree": 2, "disagree": 0}, "on_each_pair's_order": {"agree": 1, "disagree": 0}, "mean_difference": 0.03, "mean_absolute_difference_as_percent_of_the_mean_size": 0.0, "mean_absolute_difference_in_changes_between_members_as_percent_of_their_mean_size": 9.1}}}, {"quantity": "shift from free CO's O bonded to C, in eV", "methods_and_checks": ["Plane-wave PAW DFT in VASP 6.6.1, as the difference of total energies with and without a core hole, corrected on a surface for the hole's periodic images. Each functional takes the same structure, which r²SCAN+rVV10 in our DFT code relaxed, mostly from a learned potential's proposal. Each element's binding energies are tied to one measured line, so the functionals' agreement on their size shows little, and it's their changes between members that test them. The runs have a frozen core, and on our test molecules r²SCAN's 2p shifts of Al, Si, P and S were on average 6 to 7% larger than all-electron PySCF's, by up to 0.6 eV, and some metals' were off by as large a share or more. A small shift whose initial- and final-state parts nearly cancel can be off by a larger one. A member with unlike atoms of an element gives the sort that its note names. Unless the quantity names an element, that atom can be of another element from one member to the next, as the one that binds comes first. Outside metals each face has its own zero, its vacuum level, so a change of binding energy between faces includes that of their potentials, and spectra wouldn't show it as it stands. Members can differ in their site and coverage, and their own records have the known errors."], "members": [{"member": "Si₀.₅Ge₀.₅(100)-(2×1), with one H on each dimer atom", "note": "1s of O in CO, bonded to C; counted from free CO's O bonded to C; its own record has a doubt. Its energy was slow to settle, probably as electrons drifted into a level that the hole pulls down, so every functional's value may include some or all of that transfer.", "r²SCAN": -7.04, "HSE06": -6.99, "PBEsol": -7.09}, {"member": "Si₀.₅Ge₀.₅(100), with OH on each dimer's Si and H on its Ge, on alternate sides of the row", "note": "1s of O in CO, bonded to C; counted from free CO's O bonded to C; its own record has a doubt. Its energy was slow to settle, probably as electrons drifted into a level that the hole pulls down, so every functional's value may include some or all of that transfer.", "r²SCAN": -7.26, "HSE06": -7.16, "PBEsol": -7.33}], "agreement": {"margin": 0.1, "all methods": {"on_each_member's_sign": {"agree": 2, "disagree": 0}, "on_each_pair's_order": {"agree": 1, "disagree": 0}}, "HSE06 against r²SCAN": {"on_each_member's_sign": {"agree": 2, "disagree": 0}, "on_each_pair's_order": {"agree": 1, "disagree": 0}, "mean_difference": 0.075, "mean_absolute_difference_as_percent_of_the_mean_size": 1.0, "mean_absolute_difference_in_changes_between_members_as_percent_of_their_mean_size": 22.7}, "PBEsol against r²SCAN": {"on_each_member's_sign": {"agree": 2, "disagree": 0}, "on_each_pair's_order": {"agree": 1, "disagree": 0}, "mean_difference": -0.06, "mean_absolute_difference_as_percent_of_the_mean_size": 0.8, "mean_absolute_difference_in_changes_between_members_as_percent_of_their_mean_size": 9.1}}}, {"quantity": "shift from the substrate's own line, of a surface atom that the species has changed, in eV", "methods_and_checks": ["Plane-wave PAW DFT in VASP 6.6.1, as the difference of total energies with and without a core hole, corrected on a surface for the hole's periodic images. Each functional takes the same structure, which r²SCAN+rVV10 in our DFT code relaxed, mostly from a learned potential's proposal. Each element's binding energies are tied to one measured line, so the functionals' agreement on their size shows little, and it's their changes between members that test them. The runs have a frozen core, and on our test molecules r²SCAN's 2p shifts of Al, Si, P and S were on average 6 to 7% larger than all-electron PySCF's, by up to 0.6 eV, and some metals' were off by as large a share or more. A small shift whose initial- and final-state parts nearly cancel can be off by a larger one. A member with unlike atoms of an element gives the sort that its note names. Unless the quantity names an element, that atom can be of another element from one member to the next, as the one that binds comes first. Outside metals each face has its own zero, its vacuum level, so a change of binding energy between faces includes that of their potentials, and spectra wouldn't show it as it stands. Members can differ in their site and coverage, and their own records have the known errors."], "members": [{"member": "Si₀.₅Ge₀.₅(100)-(2×1), with one H on each dimer atom", "note": "2p3/2 of surface Si bonded to H, Si and Ge, and to C of the species", "r²SCAN": 0.26, "HSE06": 0.25, "PBEsol": 0.19}, {"member": "Si₀.₅Ge₀.₅(100), with OH on each dimer's Si and H on its Ge, on alternate sides of the row", "note": "2p3/2 of surface Si bonded to O, Si and Ge, and to C of the species", "r²SCAN": 0.85, "HSE06": 0.85, "PBEsol": 0.73}], "agreement": {"margin": 0.1, "all methods": {"on_each_member's_sign": {"agree": 2, "disagree": 0}, "on_each_pair's_order": {"agree": 1, "disagree": 0}}, "HSE06 against r²SCAN": {"on_each_member's_sign": {"agree": 2, "disagree": 0}, "on_each_pair's_order": {"agree": 1, "disagree": 0}, "mean_difference": -0.005, "mean_absolute_difference_as_percent_of_the_mean_size": 0.9, "mean_absolute_difference_in_changes_between_members_as_percent_of_their_mean_size": 1.7}, "PBEsol against r²SCAN": {"on_each_member's_sign": {"agree": 2, "disagree": 0}, "on_each_pair's_order": {"agree": 1, "disagree": 0}, "mean_difference": -0.095, "mean_absolute_difference_as_percent_of_the_mean_size": 17.1, "mean_absolute_difference_in_changes_between_members_as_percent_of_their_mean_size": 8.5}}}]}